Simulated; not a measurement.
{"formula": "Sb6O5F8", "space_group": "P1", "property": "orbital make-up of the electronic states", "method": {"name": "r²SCAN+rVV10, with Löwdin's projections of the states", "program": "our DFT code", "known_error": "In our tests on 61 crystals, our DFT code and VASP agreed within 0.05 eV on a centre and 1 point on a share nine times in ten, but another choice of orbitals often changes a share by 10 to 60% of itself, and typically moves a centre by 0.1 eV, or by 0.3 for an early metal's d and 0.7 for a metal's p."}, "notes": ["Our DFT code projects the states on free atoms' orbitals, made orthogonal by Löwdin's method, and our own script averages over energy, so counts and shares are approximate.", "A shell's centre is the mean energy of the middle 80% of its filled states, over all its element's atoms, and its marks are the means around their 10% and 90% points. Its count includes its share of the bonds, so a formally empty shell has one too.", "What a shell has below the lowest energy that is counted, as in the 2s bands of N, O and F, is left out, so its count can be short.", "Energies are from the valence-band top, and states are counted down to −12 eV, or −17 for Sb 5s. A shell may have gaps between its marks, so its centre is a mean and needn't be a level. Weight in a distant band can pull a mark far out, and the centre too.", "The shares of the highest filled and the lowest empty state are means over any states that are degenerate with them. Those within 0.3 eV can differ, since a flatter band nearby can outweigh that state.", "The rest of the states lies in shells that aren't named, such as most elements' outer s, or in no orbital, as between the atoms.", "These states are calculated without spin–orbit coupling, which would split Sb 5p.", "The remaining notes are on the crystal's structure and ground state.", "The gap in r²SCAN+rVV10 is typically 20 to 30% too narrow, by our tests."], "caution": "The crystal's structure or ground state is in some doubt; see the notes after the results.", "structure": {"cell": {"a": 4.159, "b": 5.947, "c": 13.474, "alpha": 95.64, "beta": 103.94, "gamma": 92.73}, "sites": [["Sb", "1a", 0, 0, 0], ["Sb", "1a", 0.0577, 0.3535, 0.4763], ["Sb", "1a", 0.3362, 0.9469, 0.2966], ["Sb", "1a", 0.279, 0.4853, 0.7994], ["Sb", "1a", 0.6414, 0.3181, 0.1546], ["Sb", "1a", 0.6742, -0.0583, 0.6009], ["O", "1a", 0.1163, 0.2091, 0.1385], ["O", "1a", 0.3566, 0.1611, 0.4184], ["O", "1a", 0.5383, 0.0446, 0.0533], ["O", "1a", 0.7124, 0.1352, 0.2745], ["O", "1a", 1.022, 0.142, 0.5746], ["F", "1a", 0.0349, 0.7244, 0.0662], ["F", "1a", 0.4813, 0.4665, 0.5776], ["F", "1a", 0.3682, 0.7958, 0.8611], ["F", "1a", 0.3876, 0.3891, 0.9359], ["F", "1a", 0.6846, 0.7888, 0.39], ["F", "1a", 0.827, 0.5439, 0.8321], ["F", "1a", 0.7499, 0.0992, 0.7391], ["F", "1a", 1.0387, 0.747, 0.6538]], "relaxed_in": "r²SCAN+rVV10", "starting_structure": "a calculated one from the Materials Project"}, "values": {"filled_shells": {"Sb 5s": {"electrons_per_atom": 1.6, "centre_eV": -5.71, "lower_mark_eV": -9.4, "upper_mark_eV": -0.7}, "Sb 5p": {"electrons_per_atom": 1.4, "centre_eV": -3.65, "lower_mark_eV": -5.8, "upper_mark_eV": -0.7}, "O 2p": {"electrons_per_atom": 5.0, "centre_eV": -2.99, "lower_mark_eV": -6.9, "upper_mark_eV": -0.9}, "F 2p": {"electrons_per_atom": 5.6, "centre_eV": -4.02, "lower_mark_eV": -6.2, "upper_mark_eV": -2.6}}, "shares_within_0.3_eV_of_the_valence_band_top_percent": {"O 2p": 53, "Sb 5s": 21, "Sb 5p": 18, "F 2p": 6, "the rest": 2}, "shares_within_0.3_eV_of_the_conduction_band_bottom_percent": {"Sb 5p": 71, "O 2p": 10, "F 2p": 4, "Sb 5s": 4, "the rest": 11}, "shares_of_the_highest_filled_state_percent": {"O 2p": 54, "Sb 5p": 22, "Sb 5s": 20, "F 2p": 3, "the rest": 2}, "shares_of_the_lowest_empty_state_percent": {"Sb 5p": 73, "O 2p": 8, "Sb 5s": 5, "F 2p": 4, "the rest": 9}}, "ground_state": {"method": "r²SCAN+rVV10", "program": "our DFT code", "energy_above_hull_meV_per_atom": 56, "magnetic_order": "none"}, "notes_on_the_results": {"notes": ["The remaining notes are on the crystal's structure and ground state.", "The crystal's relaxation moved far from the starting structure.", "Started from a learned potential's guess instead, DFT relaxes the crystal into another form, with space group P1 and 17.78 Å³ per atom, which is 6 meV per atom lower.", "Another structure of this formula, one from the Materials Project in space group P2_1/c, lies 21 meV per atom below the crystal."]}, "run_times": {"this_property": ["Our DFT code, r²SCAN+rVV10 single point with density of states (19 atoms, 90 k-points, 700-point k-mesh for the density of states): 2.2 min on 16 vCPUs (AMD EPYC)."]}}